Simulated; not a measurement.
{"formula": "K3NpPu2O9", "space_group": "P-3m1", "property": "relaxed structure and formation energy", "method": {"name": "r²SCAN", "program": "dft", "known_error": "On compounds of Pa to Cm in our tests, with or without rVV10, it missed over 50 measured formation enthalpies by 0.07 to 0.08 eV per atom and 147 volumes by 2.2% on average."}, "notes": ["A learned potential took the relaxation's first steps, and DFT finished it. No distortion of lower symmetry was looked for, except any that an order of spins or orbitals brings, so the crystal may be unstable against one.", "The values with spin–orbit coupling rest on a further run, with no atom moved and the spins started along c. All the others leave it out. With Pa to Cm we haven't tested the coupling's effect on the formation energy against measurement, and it can differ much between functionals and between programs.", "The hull is built from a list of measured and predicted phases of these elements, in the same method. Most of those were relaxed by a learned potential and then loosely by DFT, which in a few left the potential's cell as it was.", "In our tests the cohesive energies of Th to Cm missed by up to 1 eV per atom.", "The density takes Pu's mass number as 244.", "A label such as K1 counts that element's sites, in the structure's order.", "The formation energy is relative to bcc K, α-Np, distorted δ-Pu (not its usual form, antiferromagnetic in r²SCAN, unlike the real metal) and O₂ molecules.", "Our list of phases has no other structure of this formula, so none was compared.", "A partly filled 5f shell has several states in r²SCAN, and a calculation can end in one that is up to 0.1 eV per atom above the lowest, with another gap and another ranking of the magnetic orders.", "The moments on neptunium and plutonium are the spins alone, without the orbital moment, which opposes the spin and is usually as large or larger. The real moments on neptunium and plutonium, and their order, may be quite different, or they may vanish.", "Neptunium and plutonium have no stable isotopes, so this crystal is radioactive.", "r²SCAN can choose the wrong magnetic order, or give one to a crystal that really has none."], "values": {"formation_energy_eV_per_atom": -2.877, "energy_above_hull_meV_per_atom": 45, "cohesive_energy_eV_per_atom": 5.47, "band_gap_eV": 0.77, "gap_is_direct": true, "least_direct_gap_eV": 0.77, "density_g_per_cm3": 6.98, "volume_Å3_per_atom": 15.64, "magnetic_order": "antiferromagnetic", "kind_of_order_is_decided_in_this_method": true, "net_moment_μB_per_formula_unit": 0.0, "formation_energy_with_spin_orbit_eV_per_atom": -2.931, "band_gap_with_spin_orbit_eV": 0.68, "dimensions_of_bonding": 3, "is_polar": false, "nearest_neighbours_Å": {"Np–O": 2.07, "Pu–O": 2.14, "K–O": 3.02}, "neighbours": {"K1": "12 O (6 at 3.02 and 6 at 3.04 Å) [KO₁₂ cuboctahedron]", "K2": "12 O at 3.02 Å [KO₁₂ cuboctahedron]", "Np": "6 O at 2.07 Å [NpO₆ octahedron]", "Pu": "6 O (3 at 2.14 and 3 at 2.21 Å) [PuO₆ octahedron]", "O1": "2 Pu at 2.14 Å (180° apart) and 4 K at 3.02 Å", "O2": "1 Np at 2.07 Å, 1 Pu at 2.21 Å and 4 K (3 at 3.02 and 1 at 3.04 Å)"}, "shortest_distances_of_other_pairs_Å": {"K–Pu": 3.7, "K–Np": 3.7}, "lowest_mixture_of_other_formulas": [{"formula": "K2NpO4", "space_group": "I4/mmm", "share_of_atoms": 0.467, "formation_energy_eV_per_atom": -2.722, "structure_is_from": "the Materials Project"}, {"formula": "PuO2", "space_group": "Fm-3m", "share_of_atoms": 0.3, "formation_energy_eV_per_atom": -3.581, "structure_is_from": "the Materials Project"}, {"formula": "K2PuO4", "space_group": "I4/mmm", "share_of_atoms": 0.233, "formation_energy_eV_per_atom": -2.475, "structure_is_from": "the Materials Project"}], "energy_above_that_mixture_meV_per_atom": 45}, "structure": {"cell": {"a": 6.039, "c": 7.429}, "sites": [["K", "1a", 0, 0, 0], ["K", "2d", "1/3", "2/3", 0.3323], ["Np", "1b", 0, 0, 0.5], ["Pu", "2d", "1/3", "2/3", 0.8341], ["O", "3e", 0.5, 0, 0], ["O", "6i", 0.1618, 0.8382, 0.6599]], "relaxed_in": "r²SCAN", "before_relaxation": {"source": "a calculated one from the Alexandria database", "space_group": "P-3m1", "cell": {"a": 6.068, "c": 7.43}, "sites": [["K", "1a", 0, 0, 0], ["K", "2d", "1/3", "2/3", 0.3332], ["Np", "1b", 0, 0, 0.5], ["Pu", "2d", "1/3", "2/3", 0.8348], ["O", "3e", 0.5, 0, 0], ["O", "6i", 0.1634, 0.8366, 0.6636]]}}, "notes_on_the_results": {"notes": ["Through its 6 O, Np shares corners with 6 Pu. Through its 6 O, Pu shares corners with 3 Np and 3 Pu (Pu–O–Pu 180°). That count leaves out K.", "In its magnetic order, a distortion shifts atoms by up to 0.06 Å, which is averaged out in the structure that is given. Before that averaging, half of Pu has 6 O (1 at 2.09, 2 at 2.10 and 3 at 2.18 Å) and half has 6 O (3 at 2.17 and 3 at 2.25 Å); Np has 6 O (1 at 2.04, 2 at 2.05 and 3 at 2.09 Å).", "Its gap is called direct or indirect in the zone of the magnetic cell, which is twice as large as the crystal's primitive cell and folds its bands. r²SCAN puts the filled 5f levels of neptunium and plutonium too high and the empty ones too low, so the real gap may be much wider than r²SCAN's, as it was by 1.5 to 2 eV in our tests of three dioxides.", "Spin–orbit coupling changes the gap by at most a third, and on average narrows the direct gaps by under a third of the least one, so the bands are taken not to be inverted by it."]}, "run_times": {"relaxation_and_ground_state": ["The learned potential PET-OMat, first guess at the structure, which DFT may not use (15 atoms): 16 s on 4 vCPUs (Intel Xeon).", "r²SCAN single point, 4 runs (15 atoms, spin-polarised): from 46 s (36 k-points) to 3.1 min (144 k-points, light settings) on 4 vCPUs (Intel Xeon), summing to 7.1 min.", "r²SCAN single point, 14 runs (spin-polarised): from 35 s (15 atoms, 36 k-points) to 24 min (30 atoms, 72 k-points, light settings) on 16 vCPUs (Intel Xeon), summing to 63 min.", "r²SCAN relaxation, 2 runs (spin-polarised): 87 s (15 atoms, 144 k-points, 6 steps) and 11 min (30 atoms, 72 k-points, 2 steps) on 16 vCPUs (Intel Xeon).", "r²SCAN relaxation (30 atoms, 48 k-points, spin-polarised, 7 steps): 19 min on 32 vCPUs (Intel Xeon).", "r²SCAN relaxation, with its SCF unconverged (30 atoms, 48 k-points, spin-polarised): 7.7 min on 16 vCPUs (Intel Xeon).", "r²SCAN single point with band energies, 4 runs (30 atoms, spin-polarised): from 8.8 min (24 k-points, bands at 12 k-points) to 22 min (72 k-points, bands at 37 k-points) on 16 vCPUs (Intel Xeon), summing to 57 min.", "r²SCAN+SOC single point with band energies, 2 runs (30 atoms, 24 k-points): 17 min (bands at 12 k-points) and 59 min (with a search for the band edges over many further k-points) on 16 vCPUs (Intel Xeon).", "Together these used 69 vCPU-hours."]}}